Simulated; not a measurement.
{"series": "Interstitial La at the dislocations of Si", "what_changes": "the dislocation", "about": "These values are gathered from the members' own records, and the series may have further members that aren't given here. A pair of members is compared in the methods that have both. The methods disagree on it if two put it in opposite orders, each by more than any stated margin, and it's otherwise too close to tell if one is within that margin. Signs are counted likewise. A percentage is null where the mean size is within the margin. Agreement between methods doesn't show that they're right.", "quantities": [{"quantity": "the binding energy at the best place found, with the Fermi level at mid-gap unless a note says otherwise, in eV (positive for attraction)", "methods_and_checks": ["Plane-wave PAW DFT, on periodic arrays of dislocations 1 to 4 nm apart. r²SCAN relaxed the structures, and the other methods are single points. This kind of calculation missed its small check against measurements. In Si, r²SCAN binds neutral O 44% and neutral B 90% more strongly than measured, and neutral Au 53% more weakly, though measurements average over sites. A weaker check of sites, mostly against images of nitride alloys, passed with 9 of 10: in eight cases in GaN, AlN and diamond (four from one experiment) r²SCAN puts the solute on the observed side of the core, as its size alone would, and in GaN it picks the dislocation that gathers more Al, but not the one that gathers more Mg. Binding energies in other hosts, and the charge levels, are unchecked."], "members": [{"member": "30° Shockley partial", "note": "Its charge is +1 at the core and +1 in the perfect crystal.", "r²SCAN": 3.54, "HSE06": 3.5, "dielectric-dependent r²SCAN hybrid": 3.65}, {"member": "90° Shockley partial (double period)", "note": "Its charge is +1 at the core and +1 in the perfect crystal.", "r²SCAN": 2.81, "HSE06": 2.83, "dielectric-dependent r²SCAN hybrid": 2.94}, {"member": "90° Shockley partial (single period)", "note": "Its charge is +1 at the core and +1 in the perfect crystal. Its record lists doubts.", "r²SCAN": 2.8, "HSE06": 2.81, "dielectric-dependent r²SCAN hybrid": 2.91}, {"member": "Frank partial of interstitial type", "note": "Its charge is +1 at the core and +1 in the perfect crystal.", "r²SCAN": 3.73, "HSE06": 3.64, "dielectric-dependent r²SCAN hybrid": 3.8}, {"member": "Frank partial of vacancy type", "note": "Its charge is +1 at the core and +1 in the perfect crystal.", "r²SCAN": 4.11, "HSE06": 4.08, "dielectric-dependent r²SCAN hybrid": 4.23}, {"member": "perfect 60° dislocation (glide set)", "note": "Its charge is +1 at the core and +1 in the perfect crystal. In r²SCAN the clean cell would itself take up charge at that Fermi level, so the neutral line isn't the true reference there.", "r²SCAN": 4.23, "HSE06": 4.17, "dielectric-dependent r²SCAN hybrid": 4.34}, {"member": "Lomer edge dislocation", "note": "Its charge is +1 at the core and +1 in the perfect crystal. Its record lists doubts.", "r²SCAN": 3.97, "HSE06": 3.95, "dielectric-dependent r²SCAN hybrid": 4.11}, {"member": "perfect screw dislocation (glide set)", "note": "Its charge is +1 at the core and +1 in the perfect crystal. Its record lists doubts.", "r²SCAN": 3.49, "HSE06": 3.43, "dielectric-dependent r²SCAN hybrid": 3.6}], "agreement": {"margin": 0.03, "all methods": {"on_each_member's_sign": {"agree": 8, "disagree": 0}, "on_each_pair's_order": {"agree": 27, "disagree": 0, "too_close_to_tell": 1}}, "HSE06 against r²SCAN": {"on_each_member's_sign": {"agree": 8, "disagree": 0}, "on_each_pair's_order": {"agree": 27, "disagree": 0, "too_close_to_tell": 1}, "mean_difference": -0.0338, "mean_absolute_difference_as_percent_of_the_mean_size": 1.2, "mean_absolute_difference_in_changes_between_members_as_percent_of_their_mean_size": 6.9}, "dielectric-dependent r²SCAN hybrid against r²SCAN": {"on_each_member's_sign": {"agree": 8, "disagree": 0}, "on_each_pair's_order": {"agree": 27, "disagree": 0, "too_close_to_tell": 1}, "mean_difference": 0.112, "mean_absolute_difference_as_percent_of_the_mean_size": 3.1, "mean_absolute_difference_in_changes_between_members_as_percent_of_their_mean_size": 3.4}}}]}